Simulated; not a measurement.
{"material": "amorphous Al₃₀Mg₂₈Si₂₇Zr₁₅ oxynitride with 50% N", "family": "silicate glasses and oxynitrides", "design": {"base": "Al", "second": "Si", "second_percent": 27, "third": "Zr", "third_percent": 15, "fourth": "Mg", "fourth_percent": 28, "nitrogen": 50}, "nominal_atomic_percent": {"Al": 13.3, "Mg": 12.41, "N": 27.84, "O": 27.84, "Si": 11.97, "Zr": 6.65}, "method": "One cell of this glass, which learned potentials quenched from the melt and DFT then relaxed. One cell's values scatter about the glass's. Springs kept the hot anions from pairing. So fast a quench leaves more disorder than a real glass has, and the composition may really crystallise or unmix. VASP then calculated the cells in r²SCAN+rVV10 at one k-point, without spin. A cell counts as relaxed if no force is over 0.15 eV/Å. A learned potential proposes how the ions follow a strain or a field, and directions in which it slides are pinned. That can leave one cell's modulus a fifth too high. The moduli are Voigt's averages, an upper bound. Neighbours are counted within 1.32 times the cation's usual distance to its three nearest anions, and their means are over the cations. The mean bond length averages each kind of bond's median. The formation energy is from the elements' crystals and molecules, whose runs had their own cutoff and k-meshes, with no correction. The electrons' responses are plain r²SCAN's. The spectrum is of independent electrons on a finer mesh, with the empty bands raised by HSE06's shift. Tauc's line is fitted where α is 30,000 to 200,000 per cm, and no gap is given where it ends well below the cells' lowest transitions. The index is at 633 nm, from ε∞ in a finite field, with that spectrum's dispersion.", "check_against_measurements": {"summary": "Against measurements on dense films and bulk glasses of oxides and oxynitrides, this method's mean error, and its root-mean-square error in a change, were: density 1% low and 5% (45 cases); Young's modulus 18% low and 21% (29 cases); index 1% high and 3% (34 cases); dielectric constant κ 3% low and 37% (76 cases); Tauc gap 13% low and 23% (31 cases, and 1 with no value). Over amorphous materials of all sorts, they were 1% high and 2% for 50 bond lengths, and 1% high and 13% for 53 coordination numbers. No formation energy or thermal conductivity was compared.", "properties": {"density": {"bar": "met", "least_change_taken_as_resolved": "12%"}, "Young's modulus": {"bar": "missed, with an error in a change of 21% (23% among films), against a bar of 11% and 64% for predicting no change", "least_change_taken_as_resolved": "26%"}, "refractive index": {"bar": "missed, with an error in a change of 4.1% among films, against a bar of 3.5% and 19% for predicting no change", "least_change_taken_as_resolved": "7%"}, "dielectric constant κ": {"bar": "missed, with an error in a change of 37% (45% among films), against a bar of 15% and 90% for predicting no change", "least_change_taken_as_resolved": "57%"}, "Tauc gap": {"bar": "missed, with an error in a change of 23%, against a bar of 9% and 39% for predicting no change", "least_change_taken_as_resolved": "26%"}, "mean bond length": {"bar": "missed, with an error in a change of 2.7% among films, against a bar of 2% and 22% for predicting no change", "least_change_taken_as_resolved": "4%"}, "mean coordination number": {"bar": "missed, with an error in a change of 13% (15% among films), against a bar of 10% and 69% for predicting no change", "least_change_taken_as_resolved": "17%"}}}, "atoms_in_the_cell": {"Al": 13, "Mg": 13, "N": 29, "O": 29, "Si": 13, "Zr": 7}, "density_g_per_cm3": 3.34, "youngs_modulus_gpa": 159.085, "mean_coordination": 4.478, "mean_bond_length_angstrom": 1.943, "formation_energy_ev_per_atom": -2.185, "bulk_modulus_gpa": 125.494, "shear_modulus_gpa": 61.722, "failures": [], "structure_from_the_learned_potential": {"cubic_cell_side_angstrom": 10.813, "positions_angstrom": {"Al": [[3.175, 10.013, 3.963], [1.52, 0.257, 1.782], [7.342, 1.333, 0.741], [3.705, 1.697, 6.099], [0.86, 8.492, 9.019], [5.043, 3.289, 1.502], [7.503, 6.912, 1.523], [6.975, 7.181, 6.804], [10.1, 6.562, 1.671], [4.663, 0.191, 1.432], [3.019, 4.064, 3.9], [9.794, 1.64, 1.844], [5.268, 1.059, 9.008]], "Mg": [[6.938, 3.321, 9.095], [5.427, 9.758, 6.13], [2.723, 0.522, 9.45], [1.036, 6.36, 7.079], [8.746, 7.175, 4.58], [9.629, 9.343, 6.569], [3.292, 7.011, 4.898], [6.231, 2.271, 3.727], [8.517, 4.339, 5.854], [8.644, 8.186, 9.703], [0.851, 3.362, 5.429], [8.135, 10.227, 4.158], [9.397, 4.293, 0.118]], "N": [[5.827, 1.589, 1.817], [3.508, 10.687, 5.708], [4.336, 5.293, 4.457], [3.87, 1.997, 8.116], [9.933, 2.399, 5.872], [5.307, 2.39, 5.517], [8.966, 7.996, 1.077], [0.332, 1.981, 8.37], [3.164, 0.098, 2.438], [5.643, 9.357, 1.625], [6.268, 0.415, 7.447], [8.214, 3.386, 4.019], [10.399, 9.32, 10.066], [9.017, 0.27, 0.783], [6.461, 7.12, 3.059], [0.455, 5.465, 0.788], [1.615, 6.793, 9.123], [1.896, 3.991, 9.819], [6.823, 5.742, 5.467], [7.039, 1.417, 9.73], [4.511, 0.01, 10.3], [6.167, 4.334, 2.661], [1.12, 4.394, 3.487], [7.165, 3.26, 7.114], [8.623, 5.445, 1.896], [9.136, 0.274, 7.962], [0.271, 9.693, 2.06], [5.574, 5.375, 8.544], [10.811, 7.129, 3.227]], "O": [[1.989, 9.81, 8.541], [1.413, 0.633, 0.034], [9.209, 0.956, 3.418], [10.441, 4.748, 9.223], [2.692, 2.821, 5.16], [3.361, 3.522, 2.157], [4.134, 8.459, 3.842], [7.638, 1.091, 5.272], [9.894, 5.593, 5.155], [7.826, 6.84, 8.394], [3.546, 5.031, 7.308], [8.053, 8.31, 6.088], [0.942, 4.327, 7.128], [4.157, 7.749, 9.914], [5.448, 7.997, 7.138], [0.206, 8.237, 7.332], [1.586, 9.164, 4.375], [5.036, 3.485, 10.567], [8.263, 2.802, 1.449], [10.46, 2.631, 0.375], [0.275, 0.041, 6.33], [0.706, 1.771, 2.402], [6.7, 6.991, 10.71], [1.578, 6.269, 5.225], [6.308, 9.666, 4.263], [7.282, 9.549, 9.348], [7.77, 4.721, 10.025], [2.89, 7.84, 6.663], [9.71, 9.121, 4.439]], "Si": [[7.574, 0.191, 8.597], [10.268, 1.258, 7.084], [5.643, 8.643, 3.16], [1.009, 5.522, 10.015], [9.833, 9.467, 0.902], [8.914, 2.015, 4.617], [6.903, 5.936, 9.437], [6.618, 1.81, 6.448], [0.22, 8.805, 3.499], [0.436, 5.81, 4.208], [0.673, 3.616, 8.538], [7.877, 4.071, 2.521], [5.903, 5.654, 3.847]], "Zr": [[3.803, 3.849, 9.036], [1.907, 9.626, 6.54], [5.523, 9.002, 10.458], [1.305, 3.585, 1.51], [3.935, 6.947, 8.16], [10.423, 0.711, 9.934], [5.404, 4.442, 6.389]]}}, "structure_relaxed_by_dft": {"cubic_cell_side_angstrom": 10.809, "positions_angstrom": {"Al": [[3.18, 10.005, 3.966], [1.525, 0.26, 1.79], [7.345, 1.33, 0.739], [3.702, 1.691, 6.091], [0.857, 8.488, 9.011], [5.049, 3.286, 1.493], [7.495, 6.907, 1.52], [6.98, 7.176, 6.792], [10.093, 6.564, 1.678], [4.668, 0.191, 1.434], [3.015, 4.058, 3.894], [9.787, 1.638, 1.841], [5.266, 1.065, 9.005]], "Mg": [[6.905, 3.327, 9.114], [5.432, 9.739, 6.128], [2.736, 0.509, 9.46], [1.001, 6.35, 7.072], [8.787, 7.191, 4.598], [9.624, 9.356, 6.568], [3.293, 7.01, 4.898], [6.225, 2.278, 3.717], [8.51, 4.338, 5.867], [8.633, 8.174, 9.7], [0.846, 3.36, 5.42], [8.125, 10.233, 4.154], [9.392, 4.298, 0.122]], "N": [[5.833, 1.59, 1.811], [3.517, 10.675, 5.71], [4.33, 5.286, 4.46], [3.865, 1.995, 8.108], [9.922, 2.409, 5.877], [5.307, 2.382, 5.506], [8.963, 7.992, 1.085], [0.32, 1.982, 8.375], [3.171, 0.1, 2.441], [5.652, 9.358, 1.622], [6.262, 0.411, 7.444], [8.2, 3.387, 4.023], [10.392, 9.319, 10.058], [9.016, 0.264, 0.781], [6.44, 7.111, 3.047], [0.451, 5.47, 0.791], [1.616, 6.791, 9.109], [1.885, 3.987, 9.826], [6.809, 5.744, 5.46], [7.042, 1.415, 9.721], [4.52, 0.012, 10.301], [6.161, 4.327, 2.659], [1.117, 4.397, 3.477], [7.153, 3.258, 7.127], [8.618, 5.445, 1.899], [9.137, 0.26, 7.955], [0.281, 9.683, 2.053], [5.562, 5.368, 8.554], [10.791, 7.132, 3.246]], "O": [[1.986, 9.812, 8.54], [1.424, 0.645, 0.042], [9.2, 0.961, 3.412], [10.435, 4.758, 9.213], [2.686, 2.814, 5.154], [3.363, 3.528, 2.144], [4.131, 8.451, 3.841], [7.647, 1.088, 5.282], [9.901, 5.588, 5.179], [7.825, 6.828, 8.379], [3.539, 5.02, 7.304], [8.057, 8.31, 6.081], [0.95, 4.314, 7.124], [4.166, 7.735, 9.911], [5.454, 7.989, 7.14], [0.205, 8.238, 7.319], [1.59, 9.16, 4.377], [5.038, 3.461, 10.547], [8.267, 2.797, 1.458], [10.455, 2.634, 0.365], [0.283, 0.057, 6.324], [0.703, 1.773, 2.398], [6.714, 7.0, 10.697], [1.586, 6.259, 5.229], [6.303, 9.655, 4.263], [7.284, 9.543, 9.342], [7.77, 4.72, 10.025], [2.893, 7.84, 6.661], [9.712, 9.142, 4.441]], "Si": [[7.571, 0.19, 8.591], [10.259, 1.26, 7.081], [5.639, 8.637, 3.15], [1.005, 5.529, 10.014], [9.83, 9.461, 0.9], [8.91, 2.018, 4.616], [6.902, 5.934, 9.43], [6.614, 1.805, 6.447], [0.223, 8.811, 3.499], [0.44, 5.807, 4.21], [0.668, 3.614, 8.538], [7.872, 4.071, 2.523], [5.895, 5.649, 3.844]], "Zr": [[3.791, 3.845, 9.022], [1.906, 9.624, 6.536], [5.521, 9.005, 10.451], [1.314, 3.58, 1.496], [3.93, 6.944, 8.153], [10.429, 0.708, 9.928], [5.395, 4.434, 6.379]]}}, "run_times": ["melt and quench on the learned potential PET-MAD-S 1.6 (with VASP's single points, to correct its pressure), 6 runs (97 to 104 atoms): 5,658 to 6,115 s each on 4 vCPUs (AMD EPYC).", "r²SCAN+rVV10 relaxation in VASP, 6 runs (97 to 104 atoms): 170 to 425 s each on 16 vCPUs (AMD EPYC, Intel Xeon).", "r²SCAN response to a field in VASP, 4 runs (97 atoms): 856 to 1,308 s each on 16 vCPUs (AMD EPYC).", "r²SCAN+rVV10 force constants in VASP, 4 runs (97 atoms): 356 to 415 s each on 16 vCPUs (AMD EPYC).", "r²SCAN+rVV10 elastic constants in VASP, 6 runs (97 to 104 atoms): 420 to 968 s each on 16 vCPUs (AMD EPYC, Intel Xeon).", "HSE06 levels in VASP, 4 runs (97 atoms): 99 to 219 s each on 16 vCPUs (AMD EPYC).", "r²SCAN optical spectrum in VASP, 4 runs (97 atoms): 325 to 654 s each on 16 vCPUs (AMD EPYC, Intel Xeon)."]}